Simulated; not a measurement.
{"formula": "Rb2HfTeO6", "space_group": "Fm-3m", "property": "spin–orbit splittings at the band edges", "method": {"name": "r²SCAN with spin–orbit coupling", "program": "dft", "known_error": "In our tests on 11 semiconductors with no atom heavier than tellurium, r²SCAN's split-off energies were typically 5% under the measured ones (in Carrier and Wei, arXiv:cond-mat/0403409), while its gaps are usually too narrow, and its spin splittings have had only one test against measurement (Sakano et al., arXiv:1205.3005)."}, "notes": ["The bands, and so the gap, were made self-consistent with spin–orbit coupling, with no atom moved.", "The crystal has an inversion, which with time reversal keeps every level twofold, so no band's spins are split.", "The remaining notes are on the crystal's structure and ground state.", "The gap in r²SCAN is typically 20 to 30% too narrow, by our tests."], "structure": {"cell": {"a": 8.106}, "sites": [["Rb", "8c", 0.25, 0.25, 0.25], ["Hf", "4a", 0, 0, 0], ["Te", "4b", 0.5, 0.5, 0.5], ["O", "24e", 0.2597, 0, 0]], "relaxed_in": "r²SCAN", "starting_structure": "a calculated one from the Alexandria database"}, "values": {"r²SCAN_gap_without_the_coupling_eV": 2.85, "r²SCAN_gap_with_the_coupling_eV": 2.85, "valence_top_at": "Γ", "conduction_bottom_at": "X", "valence_split_off_energy_eV": 0.018, "valence_spin_splitting_meV": 0, "valence_spin_splitting_coefficient_α_eV_Å": 0, "conduction_spin_splitting_meV": 0, "conduction_spin_splitting_coefficient_α_eV_Å": 0}, "ground_state": {"method": "r²SCAN", "program": "dft", "energy_above_hull_meV_per_atom": 14, "magnetic_order": "none"}, "notes_on_the_results": {"notes": ["Without the coupling, the valence edge at Γ is a threefold level. With it, the edge there is fourfold, counting spins, and a twofold level lies 18 meV lower, which is the split-off energy.", "Without the coupling, the conduction edge isn't a threefold level that lies clear of the other bands, so it gets no split-off energy."]}, "run_times": {"this_property": ["r²SCAN+SOC single point with band energies (10 atoms, 4×4×4 k-mesh, with a search for the band edges over many further k-points): 5 s on 16 vCPUs (Intel Xeon)."]}}